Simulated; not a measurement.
{"material": "amorphous Sc₁O₁.₀₉N₀.₂₇ on GaN", "family": "amorphous insulators on GaN and silicon carbide", "design": {"channel": "GaN", "host": "Sc", "guest": "Sc", "share": 0.5, "nitrogen": 0.2}, "what": "one cell of amorphous Sc₁O₁.₀₉N₀.₂₇", "formula": "Sc47N13O51", "method": "Quenched from the melt with the learned potential PET-MAD, which also gave the vibrations, and relaxed with its cell in r²SCAN (our DFT code). The gap with vibrations is from one snapshot, so its difference from the gap at rest is noisy. A gap is at Γ. It passes over one filled level for every 20 anions, and up to as many empty ones that are spread over fewer than ten atoms. Our DFT code is version 0.2.0, and VASP is version 6.6.1, in our patched build r10. PET-MAD gives forces in two ways, as the gradient of its energy and by a quicker direct prediction, which needn't agree with it. This cell was quenched with the gradient, and the glasses in the method's own check against measurements with the direct forces. The optical permittivity is from r²SCAN in VASP.", "check_against_measurements": {"summary": "Barriers for holes were compared with 18 photoemission values from three groups, mostly of simple oxides on GaN. A change of insulator within one group's values was 0.63 eV off, against 1.03 eV for predicting no change, but among the metal oxides alone it was hardly better than predicting no change. Barriers for electrons failed the same check (1.6 eV off, no better than no change), and oxynitrides, the interface's own dipole and the other properties are unchecked.", "properties": {"barrier for holes": {"bar": "missed, with an error in a change of 0.63 eV, where 0.5 was allowed and predicting no change gives 1.03", "least_change_taken_as_resolved": "0.65 eV"}}, "failed": {"barrier for electrons": "an error in a change of 1.63 eV, against a bar of 0.50 and 1.60 for predicting no change"}}, "known_limit": "Against 12 measured cases on GaN and SiC, ten of this method's conduction edges were within about 0.8 eV, as often high as low. MgO's was about 3 eV too low, and that of an oxide of Al and Ti 1.5 eV too high. So a change in the barrier for electrons between insulators was no better than predicting none.", "caveats": ["By our own rule, a cell is partly crystallised if its cations' strongest Bragg peak is over half a perfect crystal's. Glassy ones have 0.15 to 0.4 of it, and some lie between.", "The hybrid's gaps of these glasses can miss those of real films by about 2 eV either way. Silica's is 9.9 eV against a measured 8.9 (Afanas'ev and Stesmans, 2000), and MgO's barriers on GaN are 2.3 eV for holes and 0.1 for electrons, against a measured 1.2 and 2.8 (Supardan and colleagues, 2019)."], "quench_ps": 13.8, "partly_crystallised": false, "density_g_cm3": 3.712, "optical_permittivity_zz": 4.965, "gap_ev": {"r2scan": 3.111, "hse06": 4.025, "dielectric_dependent_pbe0": 4.37, "dielectric_dependent_pbe0_with_vibrations": 4.153}, "cations": {"Sc": {"anions_around": 5.745, "median_bond_angstrom": 2.137}}, "largest_force_left_ev_angstrom": 0.019, "structure_from_learned_potential": {"lattice_angstrom": [[11.181, 0.0, 0.0], [0.0, 11.181, 0.0], [0.0, 0.0, 11.181]], "sites_fractional": [["Sc", 0.3695, 0.3392, 0.6592], ["O", 0.6134, 0.1277, 0.4864], ["Sc", 0.8889, 0.4522, 0.8255], ["Sc", 0.7866, 0.4273, 0.072], ["Sc", 0.7456, 0.5877, 0.3271], ["Sc", 0.605, 0.7607, 0.4706], ["Sc", 0.2281, 0.4946, 0.9508], ["O", 0.8183, 0.5845, 0.1672], ["O", 0.7613, 0.3486, 0.5063], ["N", 0.1823, 0.8972, 0.0592], ["O", 0.5549, 0.6281, 0.3089], ["Sc", 0.5282, 0.4672, 0.1905], ["Sc", 0.8763, 0.7603, 0.7158], ["O", 0.7664, 0.343, 0.7481], ["O", 0.077, 0.4407, 0.8335], ["N", 0.0401, 0.0746, 0.8962], ["O", 0.3357, 0.7856, 0.6052], ["Sc", 0.1192, 0.8339, 0.2319], ["O", 0.8092, 0.1153, 0.6873], ["Sc", 0.3966, 0.0993, 0.8255], ["O", 0.2473, 0.8031, 0.3584], ["N", 0.0079, 0.1386, 0.1475], ["Sc", 0.6188, 0.1864, 0.1138], ["Sc", 0.1212, 0.3701, 0.4475], ["O", 0.7949, 0.5493, 0.9365], ["O", 0.0112, 0.8376, 0.8063], ["O", 0.2335, 0.6636, 0.8375], ["O", 0.0191, 0.425, 0.5979], ["O", 0.6513, 0.7566, 0.0401], ["O", 0.6124, 0.8754, 0.6012], ["Sc", 0.3353, 0.2155, 0.3338], ["Sc", 0.6526, 0.6675, 0.8821], ["O", 0.5683, 0.5202, 0.7993], ["O", 0.0192, 0.7159, 0.357], ["O", 0.8791, 0.8975, 0.6004], ["Sc", 0.7265, 0.0078, 0.5693], ["Sc", 0.983, 0.0174, 0.7202], ["Sc", 0.848, 0.3178, 0.3313], ["Sc", 0.3159, 0.7987, 0.9591], ["N", 0.9882, 0.2347, 0.4266], ["N", 0.6111, 0.3649, 0.0536], ["O", 0.7139, 0.1317, 0.9564], ["Sc", 0.1075, 0.2496, 0.8321], ["Sc", 0.5576, 0.7881, 0.2036], ["O", 0.5, 0.2579, 0.8037], ["O", 0.4845, 0.7415, 0.8287], ["Sc", 0.019, 0.8835, 0.9795], ["Sc", 0.6131, 0.0364, 0.3307], ["Sc", 0.1822, 0.8167, 0.7145], ["Sc", 0.4868, 0.4066, 0.9215], ["O", 0.8242, 0.5771, 0.6947], ["Sc", 0.8633, 0.032, 0.2263], ["N", 0.0644, 0.6787, 0.6132], ["O", 0.0084, 0.9532, 0.3169], ["Sc", 0.6687, 0.1868, 0.7947], ["Sc", 0.9031, 0.2657, 0.5925], ["Sc", 0.6785, 0.9405, 0.9649], ["O", 0.3737, 0.09, 0.0006], ["Sc", 0.8947, 0.8361, 0.423], ["O", 0.9133, 0.3179, 0.9641], ["O", 0.161, 0.5304, 0.3458], ["O", 0.0441, 0.1829, 0.6732], ["O", 0.1236, 0.4975, 0.1037], ["O", 0.3832, 0.0293, 0.6281], ["N", 0.3796, 0.4929, 0.0608], ["O", 0.1888, 0.2793, 0.9901], ["O", 0.25, 0.0651, 0.4255], ["N", 0.7459, 0.1755, 0.2403], ["O", 0.3121, 0.9149, 0.8246], ["N", 0.4163, 0.393, 0.3138], ["O", 0.9052, 0.5024, 0.3784], ["O", 0.5438, 0.6244, 0.5728], ["O", 0.2547, 0.0905, 0.2091], ["Sc", 0.1827, 0.0876, 0.0404], ["N", 0.849, 0.9429, 0.0533], ["Sc", 0.1816, 0.6727, 0.4619], ["Sc", 0.8979, 0.1311, 0.994], ["Sc", 0.0954, 0.1197, 0.3146], ["O", 0.5942, 0.9865, 0.1292], ["O", 0.7842, 0.6915, 0.4834], ["Sc", 0.6618, 0.4629, 0.6477], ["Sc", 0.2676, 0.4557, 0.2156], ["O", 0.7497, 0.8075, 0.8307], ["O", 0.3357, 0.4528, 0.8008], ["O", 0.9235, 0.3932, 0.1893], ["O", 0.5662, 0.0161, 0.8138], ["O", 0.6797, 0.4198, 0.2951], ["O", 0.4872, 0.1514, 0.2566], ["O", 0.0027, 0.7386, 0.118], ["Sc", 0.4701, 0.8864, 0.7131], ["Sc", 0.4027, 0.0, 0.1508], ["O", 0.416, 0.8232, 0.1034], ["N", 0.5041, 0.8865, 0.3591], ["Sc", 0.0559, 0.3165, 0.1079], ["N", 0.5182, 0.3836, 0.5602], ["Sc", 0.4135, 0.6129, 0.7173], ["O", 0.1787, 0.3019, 0.2719], ["Sc", 0.0016, 0.5703, 0.2293], ["Sc", 0.603, 0.2971, 0.4249], ["Sc", 0.1507, 0.5361, 0.6951], ["Sc", 0.4394, 0.5155, 0.4593], ["N", 0.2912, 0.5327, 0.573], ["O", 0.7463, 0.7809, 0.2727], ["O", 0.7778, 0.9748, 0.3964], ["O", 0.1269, 0.9609, 0.6292], ["Sc", 0.8202, 0.757, 0.1139], ["Sc", 0.3494, 0.9145, 0.4626], ["O", 0.2667, 0.2082, 0.753], ["Sc", 0.2187, 0.1131, 0.5982], ["Sc", 0.9261, 0.5739, 0.5385], ["O", 0.2636, 0.2785, 0.5137]]}, "structure_after_r2scan": {"lattice_angstrom": [[11.056, -0.073, -0.056], [-0.073, 11.205, 0.174], [-0.056, 0.174, 11.239]], "sites_fractional": [["Sc", 0.3709, 0.3394, 0.6601], ["O", 0.6125, 0.1299, 0.4826], ["Sc", 0.8841, 0.4499, 0.8319], ["Sc", 0.7851, 0.4271, 0.0783], ["Sc", 0.7472, 0.5876, 0.3262], ["Sc", 0.6066, 0.762, 0.47], ["Sc", 0.2253, 0.4932, 0.9488], ["O", 0.819, 0.586, 0.1671], ["O", 0.7627, 0.3508, 0.5049], ["N", 0.1883, 0.9026, 0.0636], ["O", 0.5573, 0.6284, 0.311], ["Sc", 0.5284, 0.4678, 0.1872], ["Sc", 0.8782, 0.7566, 0.7172], ["O", 0.7665, 0.3414, 0.7481], ["O", 0.0718, 0.4369, 0.8308], ["N", 0.0405, 0.0764, 0.8975], ["O", 0.3372, 0.7862, 0.6097], ["Sc", 0.1201, 0.8388, 0.2342], ["O", 0.8089, 0.1143, 0.6855], ["Sc", 0.3964, 0.0952, 0.8278], ["O", 0.2473, 0.81, 0.3625], ["N", 0.0072, 0.1388, 0.1477], ["Sc", 0.6134, 0.1842, 0.1087], ["Sc", 0.1262, 0.371, 0.4456], ["O", 0.7914, 0.5489, 0.9389], ["O", 0.0126, 0.8374, 0.8091], ["O", 0.2309, 0.6622, 0.839], ["O", 0.0252, 0.4255, 0.5922], ["O", 0.6508, 0.7572, 0.0405], ["O", 0.6083, 0.8745, 0.5995], ["Sc", 0.3363, 0.2124, 0.3307], ["Sc", 0.65, 0.6677, 0.8864], ["O", 0.5668, 0.5217, 0.798], ["O", 0.0195, 0.7141, 0.3612], ["O", 0.8781, 0.8963, 0.601], ["Sc", 0.7256, 0.0068, 0.5683], ["Sc", 0.9813, 0.0172, 0.7211], ["Sc", 0.8472, 0.3149, 0.3315], ["Sc", 0.3197, 0.7924, 0.9567], ["N", 0.9896, 0.2349, 0.4287], ["N", 0.6082, 0.3644, 0.053], ["O", 0.7114, 0.1313, 0.9547], ["Sc", 0.1115, 0.2488, 0.8295], ["Sc", 0.5612, 0.7916, 0.2037], ["O", 0.5007, 0.2579, 0.802], ["O", 0.4808, 0.7405, 0.8324], ["Sc", 0.0237, 0.8875, 0.9789], ["Sc", 0.6109, 0.041, 0.3298], ["Sc", 0.1788, 0.8134, 0.7143], ["Sc", 0.4847, 0.4033, 0.9191], ["O", 0.8275, 0.574, 0.6939], ["Sc", 0.8571, 0.0252, 0.223], ["N", 0.0653, 0.6803, 0.6148], ["O", 0.0053, 0.9525, 0.3174], ["Sc", 0.6685, 0.1848, 0.7909], ["Sc", 0.9052, 0.2684, 0.5927], ["Sc", 0.6758, 0.9399, 0.9658], ["O", 0.3766, 0.0923, 0.0027], ["Sc", 0.8957, 0.8364, 0.4251], ["O", 0.9074, 0.3204, 0.9736], ["O", 0.1673, 0.5335, 0.342], ["O", 0.046, 0.183, 0.6739], ["O", 0.1234, 0.4995, 0.1011], ["O", 0.3832, 0.0305, 0.6294], ["N", 0.3798, 0.4916, 0.0577], ["O", 0.1883, 0.2832, 0.9898], ["O", 0.2492, 0.0684, 0.4279], ["N", 0.7467, 0.1725, 0.2337], ["O", 0.3123, 0.9141, 0.8269], ["N", 0.4195, 0.3924, 0.3145], ["O", 0.906, 0.503, 0.3782], ["O", 0.5421, 0.6251, 0.5724], ["O", 0.2521, 0.0879, 0.2125], ["Sc", 0.1828, 0.093, 0.0444], ["N", 0.8505, 0.9433, 0.0499], ["Sc", 0.1827, 0.6737, 0.4614], ["Sc", 0.896, 0.1317, 0.9943], ["Sc", 0.0924, 0.1197, 0.3164], ["O", 0.5933, 0.9811, 0.1298], ["O", 0.7837, 0.6894, 0.4824], ["Sc", 0.662, 0.4671, 0.6504], ["Sc", 0.2676, 0.4564, 0.2133], ["O", 0.7505, 0.804, 0.8294], ["O", 0.33, 0.452, 0.7979], ["O", 0.9277, 0.3955, 0.1943], ["O", 0.567, 0.014, 0.8134], ["O", 0.6825, 0.4186, 0.2897], ["O", 0.4841, 0.1494, 0.2493], ["O", 0.0073, 0.7407, 0.1205], ["Sc", 0.4697, 0.8871, 0.7148], ["Sc", 0.3951, 0.9914, 0.1515], ["O", 0.4154, 0.8159, 0.1042], ["N", 0.5022, 0.8872, 0.3574], ["Sc", 0.0533, 0.3181, 0.1069], ["N", 0.5206, 0.3866, 0.561], ["Sc", 0.4131, 0.6156, 0.7135], ["O", 0.1793, 0.3013, 0.2708], ["Sc", 0.0042, 0.572, 0.2291], ["Sc", 0.6013, 0.3029, 0.4271], ["Sc", 0.1511, 0.5325, 0.6942], ["Sc", 0.4391, 0.5176, 0.457], ["N", 0.2914, 0.534, 0.5706], ["O", 0.7546, 0.7847, 0.2692], ["O", 0.7725, 0.9701, 0.3977], ["O", 0.1253, 0.9618, 0.631], ["Sc", 0.823, 0.7573, 0.1116], ["Sc", 0.3512, 0.9182, 0.4661], ["O", 0.2688, 0.2051, 0.754], ["Sc", 0.2186, 0.1141, 0.599], ["Sc", 0.9275, 0.5735, 0.5369], ["O", 0.2682, 0.2799, 0.5145]]}, "run_times": ["r²SCAN and HSE06 on the channel's crystal in our DFT code (4 atoms): 11 s on 16 vCPUs (Intel Xeon).", "melt and quench of the insulator on the channel with PET-MAD, 10 runs (292 atoms): 821 to 1,884 s each on 16 vCPUs (AMD EPYC, Intel Xeon).", "r²SCAN relaxation of the stack in our DFT code, 10 runs (382 atoms): 404 to 891 s each on 16 vCPUs (AMD EPYC, Intel Xeon).", "melt, quench and vibrations of the glass with PET-MAD, on its energy's gradient, 6 runs (111 atoms): 4,230 to 4,331 s each on 4 vCPUs (AMD EPYC).", "r²SCAN relaxation of the glass in our DFT code, 6 runs (111 atoms): 90 to 473 s each on 16 vCPUs (AMD EPYC).", "levels of the glass in our DFT code, once with HSE06 and twice with dielectric-dependent PBE0, 6 runs (111 atoms): 248 to 349 s each on 16 vCPUs (AMD EPYC, Intel Xeon)."]}